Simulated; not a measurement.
{"formula": "Ca2ScZrO6", "space_group": "P2_1/c", "property": "orbital make-up of the electronic states", "method": {"name": "r²SCAN, with Löwdin's projections of the states", "program": "our DFT code", "known_error": "In our tests on 61 crystals, our DFT code and VASP agreed within 0.05 eV on a centre and 1 point on a share nine times in ten, but another choice of orbitals often changes a share by 10 to 60% of itself, and typically moves a centre by 0.1 eV, or by 0.3 for an early metal's d and 0.7 for a metal's p."}, "notes": ["Our DFT code projects the states on free atoms' orbitals, made orthogonal by Löwdin's method, and our own script averages over energy, so counts and shares are approximate.", "A shell's centre is the mean energy of the middle 80% of its filled states, over all its element's atoms, and its marks are the means around their 10% and 90% points. Its count includes its share of the bonds, so a formally empty shell has one too.", "What a shell has below the lowest energy that is counted, as in the 2s bands of N, O and F, is left out, so its count can be short.", "Energies are from the Fermi level, and states are counted down to −12 eV. A shell may have gaps between its marks, so its centre is a mean and needn't be a level. Weight in a distant band can pull a mark far out, and the centre too.", "Densities of states are of both spins, and are converged to about 5%, except beside narrow peaks and in dips. Those at the Fermi level are averaged over about 0.1 eV, so beside a steep edge they take in its tail.", "The rest of the states lies in shells that aren't named, such as most elements' outer s, or in no orbital, as between the atoms. Most metals' empty p shells aren't projected on, so their neighbours' counts and shares take in part of that weight.", "The empty d shell of Ca is projected on for the shares, and not for the counts.", "The d shells of Ca and Sc are wide enough to take in part of the neighbours' states, so their weight in the filled states and at the Fermi level can be too high.", "The remaining notes are on the crystal's structure and ground state.", "r²SCAN can give a metal moments that are too large, or that the real one lacks, and can choose the wrong order."], "caution": "The crystal's structure or ground state is in some doubt; see the notes after the results.", "structure": {"cell": {"a": 5.597, "b": 5.799, "c": 9.619, "beta": 125.04}, "sites": [["Ca", "4e", 0.2298, 0.0555, 0.7481], ["Sc", "2a", 0, 0, 0], ["Zr", "2d", 0.5, 0, 0.5], ["O", "4e", 0.1439, 0.2059, 0.4397], ["O", "4e", 0.2334, 0.7083, 0.4364], ["O", "4e", 0.3666, 0.0455, 0.2501]], "relaxed_in": "r²SCAN", "starting_structure": "a calculated one from the Alexandria database"}, "values": {"filled_shells": {"Sc 3d": {"electrons_per_atom": 1.2, "centre_eV": -2.16, "lower_mark_eV": -3.1, "upper_mark_eV": -0.9}, "Zr 4d": {"electrons_per_atom": 1.8, "centre_eV": -2.62, "lower_mark_eV": -3.3, "upper_mark_eV": -1.3}, "O 2p": {"electrons_per_atom": 5.0, "centre_eV": -1.55, "lower_mark_eV": -3.0, "upper_mark_eV": -0.4}}, "states_at_the_fermi_level_per_eV_per_atom": 0.69, "mean_states_per_eV_per_atom_in_ranges_from_the_fermi_level": {"−1.5 to 0 eV": 1.08, "−0.3 to 0 eV": 0.66, "0 to 0.3 eV": 0.33, "0 to 1.5 eV": 0.066}, "shares_at_the_fermi_level_percent": {"O 2p": 95, "Ca 3d": 2, "Sc 3d": 1, "Zr 4d": 1, "the rest": 2}, "states_at_the_fermi_level_per_eV_per_atom_of_its_element": {"Ca 3d": 0.065, "Sc 3d": 0.056, "Zr 4d": 0.047, "O 2p": 1.09}}, "ground_state": {"method": "r²SCAN", "program": "our DFT code", "energy_above_hull_meV_per_atom": 117, "magnetic_order": "ferromagnetic"}, "notes_on_the_results": {"notes": ["Within 1.5 eV of the Fermi level the density of states, per eV and atom and averaged over about 0.1 eV, is highest (1.65) at −0.50 eV. It stays above half of that from −2.18 to −0.28 eV, which reaches beyond those 1.5 eV. Within 1.5 eV of the Fermi level it is lowest (0.000) at the upper end of that range.", "The remaining notes are on the crystal's structure and ground state.", "The crystal's carriers and moments are those of holes in its anions' p bands. A functional without exact exchange spreads such holes too far, and so can a hybrid on the same symmetric structure. A real crystal would probably trap them, on single anions or in bonds between two, and not be a magnetic metal."]}, "run_times": {"this_property": ["Our DFT code, r²SCAN single point with density of states, 2 runs (20 atoms, 210 k-points, 1,296-point k-mesh for the density of states, spin-polarised): 2.3 to 2.8 min each on 16 vCPUs (AMD EPYC).", "Of these, the runs added for the analysis of the shells (methods run: r²SCAN) used 44 vCPU-minutes.", "Of these, the runs added for the analysis of the Fermi level (methods run: r²SCAN) used 37 vCPU-minutes.", "A calculation may also rest on runs that weren't added for it."]}}